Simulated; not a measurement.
{"material": "amorphous Pr₀.₉Sc₀.₁O₁.₅ on GaN", "family": "amorphous insulators on GaN and silicon carbide", "design": {"channel": "GaN", "host": "Pr", "guest": "Sc", "share": 0.1, "nitrogen": 0}, "what": "one cell of amorphous Pr₀.₉Sc₀.₁O₁.₅", "formula": "Pr34Sc4O57", "method": "Quenched from the melt with the learned potential PET-MAD, which also gave the vibrations, and relaxed with its cell in r²SCAN (our DFT code). The gap with vibrations is from one snapshot, so its difference from the gap at rest is noisy. A gap is at Γ. It passes over one filled level for every 20 anions, and up to as many empty ones that are spread over fewer than ten atoms. The optical permittivity is from r²SCAN in VASP.", "check_against_measurements": {"summary": "Barriers for holes were compared with 18 photoemission values from three groups, mostly of simple oxides on GaN. A change of insulator within one group's values was 0.63 eV off, against 1.03 eV for predicting no change, but among the metal oxides alone it was hardly better than predicting no change. Barriers for electrons failed the same check (1.6 eV off, no better than no change), and oxynitrides, the interface's own dipole and the other properties are unchecked.", "properties": {"barrier for holes": {"bar": "missed, with an error in a change of 0.63 eV, where 0.5 was allowed and predicting no change gives 1.03", "least_change_taken_as_resolved": "0.65 eV"}}, "failed": {"barrier for electrons": "an error in a change of 1.63 eV, against a bar of 0.50 and 1.60 for predicting no change"}}, "known_limit": "Against 12 measured cases on GaN and SiC, ten of this method's conduction edges were within about 0.8 eV, as often high as low. MgO's was about 3 eV too low, and that of an oxide of Al and Ti 1.5 eV too high. So a change in the barrier for electrons between insulators was no better than predicting none. Where our DFT code holds a lanthanide's 4f shell in the core, it uses pslibrary's PAW files with an added f projector. That projector was set by agreement with VASP, so a repeat in VASP isn't wholly independent.", "caveats": ["The learned potential treated Pr as La. DFT has Pr with its 4f shell in the core, so the edges leave out any 4f levels.", "By our own rule, a cell is partly crystallised if its cations' strongest Bragg peak is over half a perfect crystal's. Glassy ones have 0.15 to 0.4 of it, and some lie between.", "The hybrid's gaps of these glasses can miss those of real films by about 2 eV either way. Silica's is 9.9 eV against a measured 8.9 (Afanas'ev and Stesmans, 2000), and MgO's barriers on GaN are 2.3 eV for holes and 0.1 for electrons, against a measured 1.2 and 2.8 (Supardan and colleagues, 2019)."], "quench_ps": 13.8, "partly_crystallised": false, "density_g_cm3": 6.047, "optical_permittivity_zz": 4.194, "gap_ev": {"r2scan": 3.574, "hse06": 4.52, "dielectric_dependent_pbe0": 5.151, "dielectric_dependent_pbe0_with_vibrations": 4.982}, "cations": {"Pr": {"anions_around": 6.147, "median_bond_angstrom": 2.42}, "Sc": {"anions_around": 5.25, "median_bond_angstrom": 2.084}}, "largest_force_left_ev_angstrom": 0.062, "structure_from_learned_potential": {"lattice_angstrom": [[11.842, 0.0, 0.0], [0.0, 11.842, 0.0], [0.0, 0.0, 11.842]], "sites_fractional": [["O", 0.7322, 0.9214, 0.3695], ["O", 0.2613, 0.5475, 0.704], ["Sc", 0.4182, 0.7227, 0.2767], ["Pr", 0.9359, 0.8514, 0.9988], ["Pr", 0.1365, 0.8511, 0.7146], ["O", 0.9427, 0.7749, 0.7976], ["Pr", 0.2474, 0.6437, 0.0597], ["O", 0.3498, 0.5705, 0.2138], ["Pr", 0.1784, 0.1517, 0.2464], ["Pr", 0.655, 0.0514, 0.9483], ["Pr", 0.3061, 0.1251, 0.7366], ["Pr", 0.249, 0.8983, 0.4457], ["O", 0.0669, 0.0452, 0.0519], ["O", 0.3083, 0.7062, 0.4024], ["Pr", 0.6507, 0.2674, 0.2198], ["Sc", 0.6417, 0.5807, 0.6793], ["Pr", 0.6223, 0.7146, 0.948], ["O", 0.5779, 0.636, 0.2279], ["O", 0.3263, 0.0667, 0.3527], ["O", 0.21, 0.0093, 0.5986], ["O", 0.5676, 0.3827, 0.0602], ["Pr", 0.0894, 0.38, 0.0362], ["Pr", 0.9367, 0.5898, 0.8548], ["O", 0.4968, 0.0635, 0.8146], ["O", 0.9478, 0.3138, 0.874], ["Pr", 0.4692, 0.0034, 0.2248], ["O", 0.4539, 0.6023, 0.0049], ["O", 0.3377, 0.8256, 0.1683], ["Sc", 0.6521, 0.8139, 0.4794], ["O", 0.4233, 0.1876, 0.5868], ["O", 0.9188, 0.4861, 0.0271], ["Pr", 0.2323, 0.9395, 0.0274], ["Pr", 0.394, 0.2562, 0.4199], ["Pr", 0.9124, 0.5809, 0.1994], ["Pr", 0.8357, 0.3566, 0.6798], ["O", 0.6236, 0.9361, 0.5906], ["Pr", 0.4029, 0.2529, 0.0344], ["O", 0.8053, 0.6769, 0.347], ["O", 0.2602, 0.3251, 0.1621], ["Pr", 0.1508, 0.4027, 0.624], ["Pr", 0.3763, 0.623, 0.5657], ["Pr", 0.554, 0.262, 0.7151], ["Pr", 0.6981, 0.0982, 0.4714], ["O", 0.1182, 0.7773, 0.9845], ["O", 0.5462, 0.1383, 0.0979], ["O", 0.5289, 0.6805, 0.7734], ["O", 0.7099, 0.2448, 0.8282], ["O", 0.078, 0.0134, 0.3684], ["O", 0.1416, 0.2262, 0.715], ["O", 0.32, 0.0897, 0.1089], ["O", 0.0036, 0.0042, 0.7205], ["O", 0.6972, 0.2637, 0.5763], ["O", 0.8566, 0.0111, 0.9187], ["Pr", 0.7039, 0.8041, 0.2126], ["Pr", 0.3924, 0.5022, 0.8379], ["O", 0.8042, 0.7811, 0.5627], ["O", 0.7932, 0.434, 0.2666], ["Pr", 0.8227, 0.9133, 0.7069], ["O", 0.9892, 0.5146, 0.6825], ["O", 0.8738, 0.0245, 0.5337], ["O", 0.3875, 0.2986, 0.8424], ["O", 0.1063, 0.5432, 0.1571], ["Sc", 0.4962, 0.5092, 0.1541], ["O", 0.749, 0.5409, 0.8195], ["O", 0.1593, 0.2769, 0.4013], ["O", 0.6014, 0.89, 0.0701], ["O", 0.0662, 0.8011, 0.5274], ["O", 0.3294, 0.8115, 0.6298], ["O", 0.8906, 0.8949, 0.19], ["O", 0.7709, 0.1963, 0.0675], ["O", 0.7674, 0.5143, 0.5673], ["O", 0.5248, 0.8378, 0.3445], ["O", 0.8107, 0.179, 0.3207], ["O", 0.0165, 0.5167, 0.3841], ["Pr", 0.9005, 0.0965, 0.1622], ["Pr", 0.0154, 0.1269, 0.8653], ["O", 0.6645, 0.8708, 0.8346], ["O", 0.5251, 0.4053, 0.3028], ["O", 0.2147, 0.9882, 0.8435], ["Pr", 0.6631, 0.5279, 0.391], ["O", 0.806, 0.7056, 0.0471], ["Pr", 0.9257, 0.8882, 0.4], ["Pr", 0.9396, 0.3286, 0.364], ["Pr", 0.2103, 0.4711, 0.317], ["Pr", 0.7657, 0.363, 0.9681], ["O", 0.3031, 0.4448, 0.4897], ["O", 0.5281, 0.4611, 0.6841], ["O", 0.5507, 0.1517, 0.3431], ["O", 0.013, 0.2619, 0.1897], ["Pr", 0.0509, 0.115, 0.5521], ["O", 0.9692, 0.2998, 0.5575], ["O", 0.5793, 0.6609, 0.5283], ["Pr", 0.4964, 0.8822, 0.7238], ["Pr", 0.9318, 0.6316, 0.5294], ["O", 0.2164, 0.4921, 0.9434]]}, "structure_after_r2scan": {"lattice_angstrom": [[11.471, -0.051, 0.091], [-0.051, 11.779, 0.265], [0.091, 0.265, 11.962]], "sites_fractional": [["O", 0.726, 0.9207, 0.3739], ["O", 0.2528, 0.5381, 0.6974], ["Sc", 0.4052, 0.7273, 0.2695], ["Pr", 0.9141, 0.8346, 0.988], ["Pr", 0.144, 0.8456, 0.7237], ["O", 0.9548, 0.7569, 0.7982], ["Pr", 0.2361, 0.6499, 0.0595], ["O", 0.3409, 0.577, 0.215], ["Pr", 0.1866, 0.1531, 0.2523], ["Pr", 0.6577, 0.0557, 0.9474], ["Pr", 0.304, 0.1214, 0.7502], ["Pr", 0.2502, 0.8977, 0.4555], ["O", 0.0883, 0.1162, 0.0212], ["O", 0.2941, 0.7122, 0.398], ["Pr", 0.6604, 0.2699, 0.2171], ["Sc", 0.6487, 0.5877, 0.6801], ["Pr", 0.6067, 0.7241, 0.9656], ["O", 0.5719, 0.638, 0.2221], ["O", 0.3312, 0.0642, 0.3609], ["O", 0.2197, 0.006, 0.6138], ["O", 0.5714, 0.3923, 0.0588], ["Pr", 0.0843, 0.3738, 0.04], ["Pr", 0.9877, 0.5604, 0.8374], ["O", 0.5087, 0.0775, 0.8112], ["O", 0.9605, 0.3483, 0.8607], ["Pr", 0.4736, 0.0079, 0.2267], ["O", 0.436, 0.6019, 0.0025], ["O", 0.3262, 0.8295, 0.1553], ["Sc", 0.6364, 0.8142, 0.4836], ["O", 0.4086, 0.2037, 0.6042], ["O", 0.9142, 0.488, 0.0227], ["Pr", 0.2289, 0.9516, 0.0225], ["Pr", 0.3981, 0.2559, 0.4247], ["Pr", 0.9052, 0.5728, 0.1966], ["Pr", 0.8343, 0.3638, 0.67], ["O", 0.6093, 0.9339, 0.5912], ["Pr", 0.4099, 0.2564, 0.0382], ["O", 0.8078, 0.6747, 0.3441], ["O", 0.2723, 0.3336, 0.1592], ["Pr", 0.1562, 0.3858, 0.6097], ["Pr", 0.3693, 0.6202, 0.5568], ["Pr", 0.5565, 0.2645, 0.7175], ["Pr", 0.6947, 0.0955, 0.4739], ["O", 0.1085, 0.7955, 0.9984], ["O", 0.5606, 0.141, 0.0972], ["O", 0.5363, 0.6869, 0.7789], ["O", 0.7353, 0.2378, 0.8195], ["O", 0.0779, 0.0196, 0.3706], ["O", 0.1343, 0.2168, 0.7209], ["O", 0.3244, 0.0894, 0.1171], ["O", 0.0038, 0.9964, 0.7406], ["O", 0.6869, 0.2661, 0.5657], ["O", 0.8594, 0.0183, 0.963], ["Pr", 0.7024, 0.8057, 0.2202], ["Pr", 0.3824, 0.5046, 0.8356], ["O", 0.7876, 0.7639, 0.5667], ["O", 0.7883, 0.4268, 0.2758], ["Pr", 0.826, 0.889, 0.7003], ["O", 0.9992, 0.504, 0.6553], ["O", 0.872, 0.015, 0.5406], ["O", 0.3808, 0.3015, 0.8515], ["O", 0.1003, 0.538, 0.1559], ["Sc", 0.4878, 0.5082, 0.1587], ["O", 0.7698, 0.5249, 0.7971], ["O", 0.1759, 0.2705, 0.4085], ["O", 0.5942, 0.8913, 0.0738], ["O", 0.0598, 0.8075, 0.5326], ["O", 0.3302, 0.8028, 0.6262], ["O", 0.8981, 0.8951, 0.1866], ["O", 0.7907, 0.2211, 0.0634], ["O", 0.7644, 0.5137, 0.5572], ["O", 0.5171, 0.8353, 0.3413], ["O", 0.8124, 0.1651, 0.3158], ["O", 0.0149, 0.5069, 0.3814], ["Pr", 0.9111, 0.0985, 0.1489], ["Pr", 0.9783, 0.1522, 0.8585], ["O", 0.6787, 0.8758, 0.8446], ["O", 0.5209, 0.4017, 0.301], ["O", 0.2915, 0.932, 0.8416], ["Pr", 0.656, 0.5269, 0.3914], ["O", 0.784, 0.6998, 0.0648], ["Pr", 0.924, 0.8932, 0.3963], ["Pr", 0.9337, 0.3172, 0.3686], ["Pr", 0.2057, 0.463, 0.3121], ["Pr", 0.7597, 0.3835, 0.9529], ["O", 0.3123, 0.4453, 0.4801], ["O", 0.5318, 0.464, 0.7002], ["O", 0.5541, 0.1509, 0.3421], ["O", 0.0221, 0.268, 0.2046], ["Pr", 0.0525, 0.1025, 0.5627], ["O", 0.9705, 0.2831, 0.5575], ["O", 0.5697, 0.6533, 0.5243], ["Pr", 0.4837, 0.8821, 0.7372], ["Pr", 0.9342, 0.6285, 0.5169], ["O", 0.1811, 0.5189, 0.9282]]}, "run_times": ["r²SCAN and HSE06 on the channel's crystal in our DFT code (4 atoms): 11 s on 16 vCPUs (Intel Xeon).", "melt, quench and vibrations of the glass with PET-MAD, 6 runs (95 atoms): 1,530 to 3,794 s each on 4 vCPUs (AMD EPYC).", "r²SCAN relaxation of the glass in our DFT code, 6 runs (95 atoms): 206 to 412 s each on 16 vCPUs (AMD EPYC).", "levels of the glass in our DFT code, once with HSE06 and twice with dielectric-dependent PBE0, 6 runs (95 atoms): 290 to 715 s each on 16 vCPUs (AMD EPYC, Intel Xeon).", "melt and quench of the insulator on the channel with PET-MAD, 10 runs (277 atoms): 721 to 3,593 s each on 16 vCPUs (AMD EPYC, Intel Xeon).", "r²SCAN relaxation of the stack in our DFT code, 10 runs (367 atoms): 725 to 1,431 s each on 16 vCPUs (Intel Xeon)."]}